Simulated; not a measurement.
{"formula": "Tl5Sn3Br12", "space_group": "P-62m", "property": "Bader charges", "method": {"name": "r²SCAN+rVV10, with Bader's analysis of the density", "program": "our DFT code", "known_error": "In our tests on over 100 crystals, our DFT code's and VASP's mean charges of an element differed by 0.01 e in the median, and by about 0.3 e at most, in perchlorates, where our DFT code's match a calculation with all the electrons."}, "notes": ["A Bader charge is not an oxidation state: in a salt it's usually smaller, and in an alloy it also counts how the atoms share the space.", "Our own script averages the atoms' charges, and gives any maximum of the density on a bond between two like atoms of a non-metal or metalloid to those atoms.", "Electrons between the atoms, as in an electride, count as an atom's unless the density has a maximum there.", "The values leave out spin–orbit coupling."], "caution": "The crystal's structure or ground state is in some doubt; see the notes after the results.", "values": {"mean_charges_e": {"Tl": 0.69, "Sn": 1.26, "Br": -0.6}, "mean_basin_volumes_Å3": {"Tl": 31.0, "Sn": 22.1, "Br": 36.8}}, "structure": {"cell": {"a": 13.341, "c": 4.402}, "sites": [["Tl", "2c", "1/3", "2/3", 0], ["Tl", "3f", 0.287, 0, 0], ["Sn", "3g", 0.6728, 0, 0.5], ["Br", "3f", 0.53, 0, 0], ["Br", "3f", 0.8207, 0, 0], ["Br", "6k", 0.2007, 0.4512, 0.5]], "relaxed_in": "r²SCAN+rVV10", "starting_structure": "a calculated one from the Alexandria database"}, "ground_state": {"method": "r²SCAN+rVV10", "program": "our DFT code", "energy_above_hull_meV_per_atom": 47, "magnetic_order": "none"}, "notes_on_the_results": {"notes": ["The basins leave out 2% of the cell, where the density is under 0.001 electrons per bohr³.", "The remaining notes are on the crystal's structure and ground state.", "In our runs, under 1% of the halogen-rich crystals that began from a measured structure were metals without moments. So the real crystal may distort, split its valences or take moments, and have a gap, though HSE06 seldom opened one in such a metal's own structure."]}, "run_times": {"this_property": ["Our DFT code, r²SCAN+rVV10 single point with Bader charges (20 atoms, 176 k-points): 26 s on 16 vCPUs (AMD EPYC)."]}}